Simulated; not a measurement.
{"formula": "Ga4BiAs3", "space_group": "P-43m", "property": "phonon-limited electrical resistivity", "method": {"name": "An attempt at harmonic phonons and their coupling to the electrons by linear response in PBEsol, with spin–orbit coupling, and then at the Boltzmann equation, whose result our own script scales to the converged plasma energy", "program": "dft"}, "notes": ["Bi and As are ordered here on sites with like surroundings, over which a real sample may mix them at random. The resistivity is the ordered model's. Scattering by disorder is left out, and can far outweigh the phonons', so the disordered alloy's may be many times higher.", "The second relaxation and the linear response have no dispersion forces.", "The second relaxation has no spin–orbit coupling.", "It's in PBEsol since the DFT code's linear response in r²SCAN doesn't take spin–orbit coupling."], "caution": "Some of these results are doubtful; see the notes after them.", "structure": {"cell": {"a": 5.815}, "sites": [["Ga", "4e", 0.2615, 0.2615, 0.2615], ["Bi", "1a", 0, 0, 0], ["As", "3c", 0, 0.5, 0.5]], "relaxed_in": "r²SCAN+rVV10", "starting_structure": "a calculated one from the Materials Project"}, "values": {"resistivity_300K_microohm_cm": null}, "ground_state": {"method": "r²SCAN+rVV10", "program": "dft", "energy_above_hull_meV_per_atom": 57, "magnetic_order": "none"}, "notes_on_the_results": {"notes": ["No value is given. It is a semimetal or a poor metal, with a plasma energy of 0.1 eV in PBEsol, whose few carriers depend too much on the functional and the mesh.", "Its Fermi surface has features that are too fine for the mesh. The run's numbers follow all the same. They may be far off.", "The DFT code relaxed the crystal again in PBEsol, where its volume is 0.7% larger. Linear response gave its harmonic phonons and their coupling to the electrons, with spin–orbit coupling, on a mesh that stands for a supercell 12 Å wide. The electrons' smearing of 0.4 eV, with which the phonons were calculated, can hide a weak charge-density wave. For the sums over the Fermi surface, the phonons and their coupling were interpolated onto a much denser mesh.", "By the Boltzmann equation, phonons give a perfect crystal 343 μΩ cm at 300 K.", "Carriers, in PBEsol: a plasma energy of 0.14 eV, 0.01 states per eV per atom at the Fermi level, and a root mean square speed of 0.16 × 10⁶ m/s.", "Scattering: λ = 0.00, and λ_tr = 0.00 with each collision counted by how much it turns the current. Half of λ_tr comes from phonons under 6.6 meV. The lifetime, by Drude's formula, is 681 fs.", "In μΩ cm, the resistivity is 1207 λ_tr over the square of the plasma energy in eV, times 0.97 for how fully 300 K excites the phonons, and times 1.37 for the rest: the current favours the states that scatter least, and the bands change within kT of the Fermi level. With only the temperature and the phonons' excitation changed, as in Ziman's formula, it rises by 0.356% per K at 300 K, and falls to 65 μΩ cm at 77 K, where that formula errs high. Half of the resistivity at 77 K comes from phonons under 6.4 meV.", "The mean free path, weighted by the current, is 104 nm. A square wire 8 nm wide along an edge of the cubic cell would have 3541 μΩ cm, if its walls scatter every electron diffusely. Wires in other directions may differ: in our two tests on cubic metals, they gave up to 7% more in NiAl, and about twice as much in ReO₃.", "By Drude's formula, the resistivity is scaled from the plasma energy on the Fermi surface's mesh to the converged one. The mean free path isn't scaled, and its change with the mesh isn't given. With an eighth of the points on the mesh for the Fermi surface, the resistivity comes out 160% higher, and the wire's differs by 12%. The density of states on the mesh for the Fermi surface is 46% below the converged one, so λ is probably about as much too low. The figure that is given for the states at the Fermi level is the converged one, and not the mesh's. The phonons' own mesh wasn't refined.", "The remaining notes are on the crystal's structure and ground state.", "The ground state's bands, in r²SCAN+rVV10, touch or overlap only slightly, and that functional can close a real gap."], "on_the_method": {"known_error": "In our tests on 16 heavy metals it gave 0.6 to 1.3 times the measured resistivities, and typically 0.85 times. Those runs had passed the checks that this one failed."}}, "run_times": {"this_property": ["PBEsol single point, 2 runs (8 atoms): 7 s (54 k-points) and 10 s (500 k-points) on 4 vCPUs (AMD EPYC).", "PBEsol relaxation (8 atoms, 256 k-points, 5 steps): 14 s on 4 vCPUs (AMD EPYC).", "PBEsol+SOC DFPT electron–phonon coupling with its ground state, Boltzmann resistivity and Eliashberg equations (8 atoms, 6×6×6 k-mesh, 2×2×2 q-mesh, 18×18×18 fine k- and q-mesh): 35 min on 60 vCPUs (Intel Xeon).", "Together these used 35 vCPU-hours."]}}